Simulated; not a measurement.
{"material": "amorphous MgAl₂O₄", "defect": "N in place of O", "method": "These results are calculated by density functional theory, in the hybrid HSE06 unless a key names another functional. The film is modelled by 6 periodic cells, with no surface, which were chosen from 8 for a low energy and a wide gap. First the learned potential PET-MAD-S 1.6 quenched them from the melt at about 60 K/ps, with springs to keep hot anions from pairing. r²SCAN then aged each by keeping whichever of over 100 local disturbances lowered it, and r²SCAN+rVV10 relaxed it to zero stress. Plain r²SCAN then relaxed its atoms once more. Each site is a random O atom of a cell. The film only relaxes about the defect, and isn't melted or annealed with it, so an impurity that was there during growth may be bonded otherwise. Our plane-wave PAW DFT code relaxed each charge at fixed volume and spin, first in r²SCAN (500 eV) from distorted starts and from the neighbouring charges' structures, and then in HSE06 (450 eV) from the best of those, at the k-point (¼, ¼, ¼), with Γ too for the band edges. Spin–orbit coupling and zero-point motion are left out. Charged cells have Kumagai and Oba's correction, and vertical levels that of Gake et al., both in our own code, with the film's dielectric constants from perturbation theory in r²SCAN, at Γ in one to three of its cells.", "known_error": "In our tests, mostly on vacancies, H and main-group guests in oxides and nitrides, a site's thermodynamic level in HSE06 moved by 0.05 eV in VASP at the same structures (root mean square), by 0.2 in a cell four times as large, and by 0.2 with 60% more starts, which moved a mean of six sites by 0.1. Most hardly moved, and a few by 1 eV or more. Those starts moved HSE06's vertical levels by 0.4 eV, and formation energies in both HSE06 and r²SCAN by 0.2, apart from two sites in Si₃N₄. Where we compared them, HSE06's gaps of such cells lay from about 1.5 eV under measured ones (SiO₂ and AlN) to about 1 over (Nb₂O₅), so whether a level near an edge is in a real film's gap isn't settled.", "check_against_measurements": "In HSE06, eleven vertical levels in amorphous oxides were 0.9 eV from measured absorption, photoemission and detrapping energies (root mean square), which misses our bar of 0.6, though an absorption also has the attraction that these leave out. The error in a change was 1.2 eV, against 2.1 for predicting none. HSE06's thermodynamic levels in two silicate glasses failed against redox potentials in melts: under 80% of pairs were in order, and changes were worse than predicting none. A melt compensates each charge and these cells don't, and the errors follow the defect's charge, by about 1 eV for each unit.", "definitions": "A level is the Fermi level at which two relaxed charges are equal in energy, whatever barrier lies between them. A vertical level keeps the atoms of its first charge, and has no attraction between electron and hole. Each method's edges are its own highest filled and lowest empty levels of the same cell with nothing added. They can be tail states, and they and the film's own traps can lie on the miscoordinated atoms that a fast quench leaves. U is the level at which a charge gains an electron less that at which it loses one. It is given only at sites where every carrier is on or beside the defect, so its mean needn't be the difference of the mean levels. A carrier counts as spread if under about half of it lies in a sphere of 15 atoms' volume. So small a cell can't hold a shallow, hydrogen-like state. A state with no unpaired electron is spin-restricted. Each method has its own state of each charge, which is the lowest that it found, except that one with a spread carrier has to be 0.7 eV lower to count, and one with a carrier trapped elsewhere 0.5 eV. Charges that weren't tried can be lower, as the film itself can trap further carriers. A bond is any contact within 0.45 Å of the covalent radii's sum that no third atom bridges at over 80°. Formation energies have the Fermi level at the method's own valence edge, and exchange atoms with N₂ molecules and O₂ molecules. They leave out what the glass itself gained, where undoing the defect shows a gain. An atom's spin or share is that in its Voronoi cell.", "charges_tried": ["+1", "0", "−1"], "site": "6 of 6", "place_angstrom": [3.48, 6.61, 4.06], "bonds_of_the_O_that_was_there_in_r2scan": "Al at 1.77, Al at 1.79, Mg at 2.00 Å", "the_host_cells_atoms_by_number_of_bonds_in_r2scan": {"Al": {"4": 23, "5": 6, "6": 1}, "Mg": {"4": 3, "5": 10, "6": 2}, "O": {"2": 1, "3": 36, "4": 23}}, "structure_before_relaxing_made_from_the_r2scan_host": {"lattice_angstrom": [[10.777, 0.455, 0.009], [0.46, 10.719, 0.26], [0.009, 0.255, 10.437]], "positions_angstrom": {"Al1": [5.58, 5.84, 9.17], "Al2": [3.42, 5.68, 2.55], "Al3": [3.19, 7.6, 10.4], "Al4": [10.91, 7.43, 4.45], "Al5": [8.45, 6.9, 9.33], "Al6": [9.54, 1.16, 0.2], "Al7": [2.92, 4.73, 9.94], "Al8": [7.82, 10.44, 2.09], "Al9": [3.44, 0.63, 5.79], "Al10": [1.06, 5.34, 6.93], "Al11": [5.1, 0.59, 8.4], "Al12": [5.46, 10.96, 3.28], "Al13": [1.21, 2.28, 7.05], "Al14": [6.69, 5.85, 2.71], "Al15": [5.14, 2.85, 4.36], "Al16": [1.05, 9.65, 5.52], "Al17": [4.01, 3.77, 7.15], "Al18": [10.53, 1.83, 4.26], "Al19": [8.96, 7.82, 1.98], "Al20": [1.14, 8.8, 1.33], "Al21": [8.56, 9.92, 9.48], "Al22": [2.88, 5.2, 4.97], "Al23": [10.39, 8.37, 7.39], "Al24": [2.62, 1.91, 9.52], "Al25": [9.21, 4.4, 7.42], "Al26": [1.63, 0.43, 1.91], "Al27": [6.62, 8.29, 3.85], "Al28": [11.25, 3.87, 10.9], "Al29": [7.09, 1.99, 6.51], "Al30": [5.28, 3.91, 1.31], "Mg31": [6.42, 8.4, 0.44], "Mg32": [6.76, 9.64, 7.0], "Mg33": [8.61, 10.13, 4.85], "Mg34": [3.24, 8.6, 4.04], "Mg35": [9.54, 4.7, 3.35], "Mg36": [6.44, 4.97, 5.8], "Mg37": [7.59, 2.41, 3.0], "Mg38": [1.14, 10.15, 9.04], "Mg39": [9.51, 1.0, 7.07], "Mg40": [8.37, 6.99, 5.31], "Mg41": [8.75, 4.52, 0.59], "Mg42": [4.3, 10.02, 1.06], "Mg43": [0.45, 5.89, 0.9], "Mg44": [6.89, 3.56, 8.7], "Mg45": [2.75, 2.63, 2.42], "O46": [10.46, 10.87, 4.7], "O47": [2.54, 9.39, 2.22], "O48": [1.3, 1.29, 8.51], "O49": [1.77, 8.66, 10.11], "O50": [1.33, 8.23, 4.53], "O51": [3.31, 3.4, 8.81], "O52": [2.79, 4.26, 3.44], "O53": [5.02, 10.57, 7.17], "O54": [6.17, 4.46, 10.26], "O55": [7.74, 4.51, 2.29], "O56": [11.22, 9.96, 7.28], "O57": [10.61, 4.61, 1.73], "O58": [6.79, 0.56, 3.42], "O59": [9.0, 8.45, 8.53], "O60": [0.23, 3.79, 7.29], "O61": [2.77, 5.04, 6.8], "O62": [7.05, 7.43, 2.1], "O63": [9.5, 6.68, 3.57], "O64": [8.37, 9.09, 3.19], "O65": [1.2, 4.74, 10.0], "O66": [4.53, 8.32, 0.25], "O67": [2.71, 10.2, 5.5], "O68": [9.26, 2.89, 3.88], "O69": [8.2, 11.1, 6.63], "O70": [6.72, 2.97, 5.14], "O71": [2.91, 2.23, 6.52], "O72": [7.25, 8.64, 5.49], "O73": [3.59, 3.76, 0.94], "O74": [3.87, 0.73, 9.61], "O75": [3.85, 6.18, 9.47], "O76": [6.9, 10.19, 9.01], "O77": [8.41, 9.19, 0.7], "O78": [9.37, 0.44, 9.09], "O79": [1.0, 5.57, 5.15], "O80": [8.39, 5.31, 6.21], "O81": [0.62, 10.52, 1.11], "O82": [8.37, 2.8, 7.48], "O83": [9.88, 8.12, 5.76], "O84": [5.13, 9.24, 3.8], "O85": [0.14, 1.45, 6.0], "O86": [4.4, 1.28, 4.47], "O87": [6.14, 10.24, 1.61], "O88": [1.12, 1.51, 3.17], "O89": [9.79, 3.11, 10.33], "O90": [4.51, 4.16, 5.38], "O91": [5.55, 2.85, 2.65], "O92": [8.17, 1.18, 1.26], "O93": [6.62, 6.41, 4.37], "O94": [2.45, 6.37, 1.26], "O95": [9.14, 6.56, 0.51], "O96": [6.7, 7.16, 9.39], "O97": [1.72, 1.91, 0.62], "O98": [0.48, 6.57, 7.94], "O99": [3.46, 0.77, 2.1], "O100": [5.12, 5.5, 2.06], "O101": [5.79, 2.13, 7.78], "O102": [8.58, 5.16, 8.91], "O103": [5.59, 4.83, 7.69], "O104": [10.78, 8.09, 1.86], "N105": [3.48, 6.61, 4.06]}}, "gap_in_hse06_ev": 5.0, "gap_in_r2scan_ev": 3.91, "levels": [{"charges": "+1/0", "above_valence_edge_in_hse06_ev": 1.72, "below_conduction_edge_in_hse06_ev": 3.28, "above_valence_edge_in_r2scan_ev": 0.66}, {"charges": "0/−1", "above_valence_edge_in_hse06_ev": 1.86, "below_conduction_edge_in_hse06_ev": 3.15, "above_valence_edge_in_r2scan_ev": 1.04}], "vertical_levels": [{"from_charge": "0", "to_charge": "−1", "above_valence_edge_in_hse06_ev": 4.02, "below_conduction_edge_in_hse06_ev": 0.98}, {"from_charge": "−1", "to_charge": "0", "above_valence_edge_in_hse06_ev": 0.18, "below_conduction_edge_in_hse06_ev": 4.82}], "u_by_charge_in_hse06_ev": {"0": 0.14}, "gained_by_the_glass_itself_in_hse06_ev": 0.06, "gained_by_the_glass_itself_in_r2scan_ev": 0.11, "states_in_hse06": [{"charge": "+1", "unpaired_electrons": 0, "carriers": "on or beside the defect", "lowest_of_the_charges_tried_at_fermi_levels": "below 1.72 eV", "formation_energy_in_hse06_ev": 3.66, "formation_energy_in_r2scan_ev": 4.66, "correction_included_in_hse06_ev": 0.18, "bonds_of_the_added_N": "O at 1.52, Al at 1.87, Al at 1.95, Mg at 2.07 Å", "new_bonds_between_anions": ["O50–N105 at 1.53 Å"], "other_minima": [{"uncorrected_energy_over_this_in_hse06_ev": 0.36, "unpaired_electrons": 2}], "unpaired_electrons_tried_in_either_method": [0, 2], "starts": {"HSE06": 2, "r²SCAN": 16}, "largest_force_ev_per_angstrom": 0.023, "relaxed_positions_of_atoms_that_moved_over_0.15_angstrom": {"Al2": [3.29, 5.63, 2.48], "Al4": [10.92, 7.38, 4.12], "Al10": [0.82, 5.18, 6.73], "Al16": [1.05, 10.09, 5.82], "Al18": [10.49, 1.77, 4.13], "Al22": [2.75, 5.05, 4.91], "Al30": [5.43, 4.05, 1.38], "Mg34": [3.37, 8.75, 4.04], "Mg35": [10.09, 4.7, 3.63], "Mg38": [1.05, 10.14, 9.19], "Mg39": [9.4, 1.1, 7.25], "Mg45": [3.07, 2.62, 2.29], "O46": [10.61, 10.75, 4.56], "O50": [1.8, 7.55, 4.26], "O54": [6.03, 4.52, 10.18], "O55": [7.35, 4.38, 2.08], "O60": [0.1, 3.61, 7.18], "O61": [2.53, 4.9, 6.69], "O63": [9.37, 6.58, 3.5], "O73": [3.66, 3.95, 0.95], "O79": [0.69, 5.28, 4.92], "O83": [10.09, 8.2, 5.53], "O85": [0.19, 1.18, 5.97], "O91": [5.33, 2.8, 2.64], "O98": [0.2, 6.38, 7.75], "O100": [5.04, 5.58, 2.25], "O104": [10.8, 8.07, 2.16], "N105": [3.06, 6.71, 4.09]}}, {"charge": "0", "unpaired_electrons": 1, "carriers": "on or beside the defect", "lowest_of_the_charges_tried_at_fermi_levels": "above 1.72 eV and below 1.86 eV", "formation_energy_in_hse06_ev": 5.38, "formation_energy_in_r2scan_ev": 5.32, "bonds_of_the_added_N": "Al at 1.83, Al at 1.89, Mg at 2.15 Å", "atoms_with_most_spin": [{"atom": "N105", "spin": 0.88}], "other_minima": [{"uncorrected_energy_over_this_in_hse06_ev": 0.19, "unpaired_electrons": 1}], "unpaired_electrons_tried_in_either_method": [1], "starts": {"HSE06": 2, "r²SCAN": 18}, "largest_force_ev_per_angstrom": 0.045, "relaxed_positions_of_atoms_that_moved_over_0.15_angstrom": {"Al2": [3.41, 5.36, 2.14], "Al4": [10.7, 7.6, 4.18], "Al10": [0.92, 5.31, 6.6], "Al12": [5.51, 10.78, 3.36], "Al15": [5.27, 2.67, 4.38], "Al22": [3.26, 5.13, 4.95], "Al23": [10.26, 8.38, 7.22], "Al27": [5.56, 7.72, 4.82], "Al28": [11.34, 3.88, 11.05], "Al30": [5.56, 4.02, 1.38], "Mg32": [6.78, 9.53, 7.19], "Mg34": [3.09, 8.72, 4.06], "Mg35": [10.11, 4.85, 3.69], "Mg36": [6.52, 4.83, 5.8], "Mg37": [7.74, 2.39, 2.95], "Mg40": [8.21, 6.99, 5.21], "Mg41": [8.88, 4.58, 0.71], "Mg45": [3.1, 2.59, 2.48], "O54": [5.98, 4.48, 10.13], "O55": [7.36, 4.33, 2.01], "O61": [2.64, 4.89, 6.59], "O62": [7.23, 7.28, 1.8], "O63": [9.25, 6.64, 3.47], "O64": [8.67, 9.18, 3.13], "O68": [9.4, 3.03, 3.8], "O70": [6.84, 2.87, 5.11], "O72": [6.76, 8.11, 6.0], "O73": [3.64, 3.98, 0.99], "O79": [0.56, 5.55, 4.88], "O83": [9.62, 8.32, 5.59], "O84": [5.04, 9.2, 4.05], "O86": [4.46, 1.16, 4.54], "O87": [6.16, 10.08, 1.72], "O89": [9.88, 3.13, 10.48], "O90": [4.59, 3.96, 5.38], "O91": [5.28, 2.85, 2.66], "O93": [6.51, 6.21, 4.35], "O95": [9.32, 6.58, 0.38], "O98": [0.35, 6.54, 7.63], "O104": [10.86, 8.02, 2.13], "N105": [3.89, 6.84, 4.7]}}, {"charge": "−1", "unpaired_electrons": 0, "lowest_of_the_charges_tried_at_fermi_levels": "above 1.86 eV", "formation_energy_in_hse06_ev": 7.24, "formation_energy_in_r2scan_ev": 6.36, "correction_included_in_hse06_ev": 0.19, "bonds_of_the_added_N": "Al at 1.82, Al at 1.87, Al at 1.89, Mg at 2.08 Å", "unpaired_electrons_tried_in_either_method": [0], "starts": {"HSE06": 1, "r²SCAN": 9}, "largest_force_ev_per_angstrom": 0.053, "relaxed_positions_of_atoms_that_moved_over_0.15_angstrom": {"Al2": [3.56, 5.89, 2.57], "Al4": [10.64, 7.63, 4.16], "Al10": [0.9, 5.33, 6.55], "Al12": [5.5, 10.77, 3.37], "Al14": [6.78, 5.88, 2.56], "Al15": [5.23, 2.69, 4.38], "Al22": [3.23, 5.17, 4.88], "Al23": [10.23, 8.39, 7.19], "Al27": [5.43, 7.59, 4.63], "Al28": [11.33, 3.87, 11.07], "Al30": [5.51, 3.98, 1.3], "Mg32": [6.67, 9.4, 7.17], "Mg34": [3.03, 8.7, 4.09], "Mg35": [10.03, 4.86, 3.68], "Mg36": [6.51, 4.82, 5.77], "Mg40": [8.13, 6.99, 5.16], "Mg45": [3.16, 2.68, 2.36], "O50": [1.17, 8.26, 4.64], "O51": [3.19, 3.44, 8.72], "O52": [2.87, 4.41, 3.33], "O54": [6.12, 4.5, 10.09], "O55": [7.41, 4.32, 1.97], "O61": [2.62, 4.96, 6.53], "O62": [7.23, 7.3, 1.76], "O63": [9.23, 6.66, 3.44], "O64": [8.7, 9.18, 3.11], "O65": [1.28, 4.73, 10.14], "O66": [4.49, 8.41, 0.12], "O68": [9.33, 3.04, 3.84], "O72": [6.55, 7.97, 5.95], "O73": [3.8, 3.69, 0.81], "O79": [0.52, 5.57, 4.84], "O83": [9.52, 8.32, 5.59], "O84": [5.0, 9.19, 4.02], "O86": [4.48, 1.15, 4.56], "O87": [6.16, 10.09, 1.71], "O90": [4.56, 3.99, 5.36], "O91": [5.38, 2.86, 2.68], "O93": [6.52, 6.14, 4.26], "O95": [9.34, 6.58, 0.37], "O98": [0.33, 6.55, 7.6], "O100": [5.16, 5.62, 1.91], "O104": [10.88, 8.01, 2.12], "N105": [3.8, 6.77, 4.23]}}]}